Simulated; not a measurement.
{"formula": "Au2GeTe2", "space_group": "P2_1/c", "property": "band gap", "method": {"name": "HSE06, without phonons or spin–orbit coupling, but for the values that name the coupling", "program": "dft", "known_error": "In our tests on 27 semiconductors to which it gave under 1 eV, HSE06 missed the measured gap by 0.2 eV on average."}, "notes": ["HSE06's band edges were sought on its k-mesh, at points where the ground state's bands lie at or near their edges, and where its own levels pointed to a narrower gap. So a place that symmetry doesn't fix is usually taken from those bands, and is only rough.", "The change that spin–orbit coupling makes to the gap is from HSE06 made self-consistent with it.", "Coordinates of k are in the reciprocal axes of the conventional cell."], "caution": "The crystal's structure or ground state is in some doubt; see the notes after the results.", "structure": {"cell": {"a": 9.604, "b": 7.667, "c": 7.869, "beta": 98.36}, "sites": [["Au", "4e", -0.0275, 0.0919, 0.1615], ["Au", "4e", 0.2734, 0.0594, 0.4774], ["Ge", "4e", 0.2162, 0.7533, 0.06], ["Te", "4e", 0.1732, 0.178, 0.7506], ["Te", "4e", 0.4116, 0.7998, 0.3423]], "relaxed_in": "r²SCAN+rVV10", "starting_structure": "a calculated one from the Alexandria database"}, "values": {"band_gap_eV": 0.7, "gap_type": "indirect", "valence_top_at": "near k = (0.09, 0, 0.39)", "conduction_bottom_at": "near k = (0.36, 0.17, 0.26)", "least_direct_gap_eV": 0.78, "least_direct_gap_at": "near k = (0.36, 0.15, 0.24)", "band_gap_with_spin_orbit_eV": 0.66, "least_direct_gap_with_spin_orbit_eV": 0.72}, "ground_state": {"method": "r²SCAN+rVV10", "program": "dft", "energy_above_hull_meV_per_atom": 109, "band_gap_eV": 0.42, "band_gap_with_spin_orbit_eV": 0.39, "magnetic_order": "none"}, "notes_on_the_results": {"notes": ["At their nearest, the two edges' k-points lie 0.24 Å⁻¹ apart.", "The coupling changes the ground state's gap by at most a third, and on average narrows its direct gaps by under a third of the least one, so the bands are taken not to be inverted by it.", "The remaining notes are on the crystal's structure and ground state.", "The crystal's relaxation moved far from the starting structure.", "The ground state's band edges weren't searched for again with spin–orbit coupling, so its gap with that may be too wide."]}, "run_times": {"this_property": ["HSE06 single point with band energies, 2 runs (20 atoms, bands at 8 k-points): 22 s (18 k-points) and 34 s (30 k-points) on 32 vCPUs (AMD EPYC).", "HSE06 single point with band energies (20 atoms, 8 k-points, bands at 6 k-points): 41 s on 16 vCPUs (Intel Xeon).", "HSE06+SOC single point with band energies (20 atoms, 18 k-points, bands at 4 k-points): 3.2 min on 32 vCPUs (AMD EPYC).", "Together these used 2.4 vCPU-hours."]}}